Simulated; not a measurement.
{"formula": "ZrCr5P3", "space_group": "P2_1/m", "property": "magnetic moments under pressure", "method": {"name": "r²SCAN, from cells of slightly less and more volume with the shape and atoms relaxed, at 0 K", "program": "dft", "known_error": "In our tests of r²SCAN on three strongly magnetic metals, the net moment's fall with pressure was within 12% of the measured one in two of them, but three times too small in YFe₂, and in 29 crystals whose d ln m/d ln V was 1 or more, another meta-GGA found no magnetic order in half, and typically differed by a factor of two in the rest."}, "notes": ["r²SCAN can give V, Cr or Mn moments that are too large, or that the real metal lacks, and may then make it far too soft. In one test, on ten metals in which a third or more of the atoms were of those elements and had at least 1 μB, three bulk moduli were 24 to 43% below the measured ones, and the rest within 18%.", "The remaining notes are on the crystal's structure and ground state.", "r²SCAN puts the magnetic metals Cr, Fe and Co too low in energy beside many of their compounds, so one that has been made can seem unstable, most of all where that element is among its competing phases.", "r²SCAN can give a metal moments that are too large, or that the real one lacks, and can choose the wrong order.", "r²SCAN's large moments on Cr made several metals' volumes over 5% too large in our tests."], "structure": {"cell": {"a": 7.07, "b": 3.633, "c": 9.468, "beta": 99.87}, "sites": [["Zr", "2e", 0.1941, 0.25, 0.2789], ["Cr", "2e", 0.088, 0.25, 0.5928], ["Cr", "2e", 0.3723, 0.25, 0.0057], ["Cr", "2e", 0.4598, 0.25, 0.5778], ["Cr", "2e", 0.6828, 0.25, 0.2258], ["Cr", "2e", 0.8633, 0.25, 0.9932], ["P", "2e", 0.087, 0.25, 0.8344], ["P", "2e", 0.5699, 0.25, 0.8275], ["P", "2e", 0.7632, 0.25, 0.492]], "relaxed_in": "r²SCAN", "starting_structure": "a measured one from the Crystallography Open Database"}, "values": {"log_moment_slope_with_log_volume": 2.72, "hydrostatic_bulk_modulus_GPa": 136}, "ground_state": {"method": "r²SCAN", "program": "dft", "energy_above_hull_meV_per_atom": 6, "magnetic_order": "antiferromagnetic"}, "notes_on_the_results": {"notes": ["With 2% less and more volume (steps of 0.02 in ln V), and the shape and atoms relaxed, in the same magnetic order, the pressure changes by +2.93 and −2.52 GPa, which is a bulk modulus of 136 GPa. Each 1% of volume changes a by 0.38%, b by 0.34% and c by 0.28%, and the angles too.", "The integral of the spin density's size, which is 1.28 μB per atom, changes by −5.31% when squeezed and by +5.57% when stretched, so d ln m/d ln V is 2.72."]}, "run_times": {"this_property": ["r²SCAN relaxation in a fixed cell, 7 runs (36 atoms, 210 k-points, spin-polarised): from 3.7 min (4 steps) to 7.8 min (5 steps) on 16 vCPUs (AMD EPYC), summing to 41 min."]}}